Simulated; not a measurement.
{"formula": "RhF4", "space_group": "P2_1/c", "property": "lattice thermal conductivity", "of": {"temperature_K": 300}, "method": {"name": "the phonons' Boltzmann equation with three-phonon, four-phonon and isotope scattering but none by spins, and wave-like tunnelling between branches, on forces from r²SCAN+rVV10", "program": "The DFT code, phono3py 4.13 and FourPhonon 1.3, with our own scripts for the force constants", "known_error": "Our test against measurement left out runs that failed such a check."}, "notes": ["The forces are those of the antiferromagnetic state that was calculated, at 0 K. Heat that the spins carry is left out, and so is their scattering of phonons. That scattering would lower the lattice's part, above all where the spins are disordered. In our test at 300 K, MnF₂, MnO and MnTe, and NiO and Fe₂O₃ with a U, came out at 0.7 to 1.4 times their measured conductivities, but Cr₂O₃ at 3.4 times.", "An element's sites are numbered in the order in which the structure lists them.", "Wavevectors q are in the reciprocal axes of the conventional cell.", "The remaining notes are on the crystal's structure and ground state.", "Without a U, the gap in r²SCAN+rVV10 of a compound with moments on an open d shell can be several times too narrow.", "r²SCAN+rVV10 can choose the wrong magnetic order, or give one to a crystal that really has none."], "caution": "Some of these results are doubtful; see the notes after them.", "structure": {"cell": {"a": 5.455, "b": 4.623, "c": 5.436, "beta": 118.87}, "sites": [["Rh", "2a", 0, 0, 0], ["F", "4e", 0.1716, 0.238, 0.3449], ["F", "4e", 0.3153, 0.7332, 0.6435]], "relaxed_in": "r²SCAN+rVV10", "starting_structure": "a calculated one from the Alexandria database"}, "values": {"conductivity_W_per_m_K": null}, "ground_state": {"method": "r²SCAN+rVV10", "program": "dft", "energy_above_hull_meV_per_atom": 40, "magnetic_order": "antiferromagnetic"}, "notes_on_the_results": {"notes": ["The conductivity isn't settled, since the fitted force constants miss the harmonic forces by 6.1%, where the limit is 5%. That is a failure of the fit, which in a magnet or a metal can come of the electrons changing their state as the atoms move.", "The solution itself came to 4.38 W/(m K), as a mean over directions. That and the figures below may be far off, and count as no values. The force constants were fitted to the forces in 70 randomly displaced supercells, without the long-range forces of Born charges, for which the crystal's gap in r²SCAN+rVV10 is too narrow.", "By direction, the solution came to 2.67 W/(m K) along a, 4.66 along b and 7.28 along c, and its principal values are 1.19, 4.66 and 7.28. The lowest lies 1° from the normal to b and c. Across weak bonds the value is the least sure: in three layered crystals, other random supercells moved it by 11 to 24%, and the ratio of the best direction to the worst by up to 37%.", "The heat capacity is 2.77 MJ/(m³ K). In displacements as large as classical thermal motion's, the cubic forces are 18% of the harmonic ones. The strongest bonds set that figure, which says little of a loosely held atom. Over all the modes, most of which carry little heat, the phonons' widths are on average 2.6% of their frequencies. Four-phonon collisions make 18% of the scattering of those that carry the heat.", "Half of the heat is carried by phonons below 66 cm⁻¹, and nine tenths below 208, in a spectrum that reaches 707 and whose widest gap runs from 304 to 346. Half is carried by free paths of over 11 nm, in modes that hold 3.2% of the heat capacity. Half is carried by phonons that are faster than 2.5 km/s, and half by those that live longer than 4.1 ps. These medians follow whichever modes still carry the heat, so more scattering can raise them. Those figures are of the mean over directions. In the worst one, half of the heat is carried by modes that hold 0.39% of the heat capacity, and the carriers' velocities have a median component that way of 1.4 km/s, and their lifetimes a median of 7.7 ps. In the best, those are 1.6%, 2.4 km/s and 4.6 ps.", "By frequency, in steps of 50 cm⁻¹ from zero, the shares of the heat are 34, 35, 13, 7, 4, 2, 0 and 2%, with 3% above 400. By branch, counted from the lowest at each wavevector, the first 6 carry 26, 24, 21, 4, 3 and 3%, and the other 24 together 20%.", "These are the 8 modes with the largest shares of the heat on this mesh of 891 wavevectors, each with its number of equivalent wavevectors, its frequency, speed and lifetime, and their joint share: branch 3 at q = (1/9, 0, −1/9), ×2, 36 cm⁻¹, 4.9 km/s, 23 ps, 2.1%; branch 3 at q = (0, 0, 1/9), ×2, 36 cm⁻¹, 5.0 km/s, 23 ps, 2.0%; branch 2 at q = (1/9, 0, −1/9), ×2, 25 cm⁻¹, 3.6 km/s, 30 ps, 1.4%; branch 2 at q = (0, 0, 1/9), ×2, 26 cm⁻¹, 3.6 km/s, 28 ps, 1.3%; branch 3 at q = (0, 1/11, 0), ×2, 24 cm⁻¹, 3.7 km/s, 29 ps, 1.3%; branch 3 at q = (1/9, 1/11, 0), ×4, 28 cm⁻¹, 3.8 km/s, 15 ps, 1.3%; branch 2 at q = (1/9, 1/11, −2/9), ×4, 41 cm⁻¹, 4.1 km/s, 9.6 ps, 0.8%; branch 3 at q = (1/9, 0, 0), ×2, 24 cm⁻¹, 3.0 km/s, 23 ps, 0.8%. The modes nearest Γ also stand for the longer waves that the mesh misses, so their shares, and those of the lowest frequencies, depend on the mesh. The four-phonon rates are sampled at random, so the lifetime and share of a mode that is scattered mostly that way can be far off.", "It would be 25% higher without four-phonon scattering, the same with one isotope of each element, and 4% lower by relaxation times, which treat every collision as resisting the flow. Tunnelling between modes gives 6% of it, or 0.24 W/(m K), which is left out of the shares of the heat above. Our own correction for the longest sound waves, which phono3py's mesh samples poorly, gives 7% of the conductivity. In grains of 100 nm, whose walls scatter every phonon, it is 3.70 W/(m K), or 84% as much. That includes 0.25 W/(m K) of tunnelling, which was calculated again with the walls' scattering added to the modes' widths. Of the heat in those grains, tunnelling aside, half is carried below 74 cm⁻¹ and nine tenths below 227, and the lowest three branches carry 65%. With tunnelling, the conductivity within such a grain is 2.19 W/(m K) along a, 4.17 along b and 5.97 along c. Tunnelling isn't calculated again for the mean values without four-phonon scattering and with one isotope of each element, but is held at 0.24 W/(m K).", "By the fitted force constants, the lowest optical mode at Γ is 67 cm⁻¹, with 100% of its kinetic energy on F (63% on F1 and 37% on F2); and the lowest mode of the waves that double the cell, at q = (1/2, 0, 0), is 29 cm⁻¹, moving the atoms mostly along b, with 59% of its kinetic energy on Rh and 41% on F (23% on F1 and 19% on F2). Under 40 cm⁻¹ the fit can be off by tens of cm⁻¹, and can hide a weak instability. A mode can be low because its atoms are heavy, so these shares needn't show which atom is held most loosely.", "A separate calculation of its harmonic spectrum, by frozen waves, found no imaginary mode at its own wavevectors.", "The remaining notes are on the crystal's structure and ground state.", "The crystal lies 40 meV per atom above another structure of this formula, one built by analogy with a form of IrF₄, in space group Fdd2.", "The ground state leaves out spin–orbit coupling, which is strong on Rh, and can change or remove the moments, and with them the order and any gap."]}, "run_times": {"this_property": ["Drawing of randomly displaced supercells: 2 s on 4 vCPUs (AMD EPYC).", "r²SCAN+rVV10 single point, 74 runs (spin-polarised): from 2.0 min (60 atoms, 36 k-points) to 18 min (100 atoms, 24 k-points) on 16 vCPUs, summing to 8.1 h.", "phono3py and FourPhonon, phonon Boltzmann transport with three-phonon scattering and randomly sampled four-phonon processes, after a fit of force constants to given forces (10 atoms, 891 three-phonon q-points): 4.3 min on 16 vCPUs (AMD EPYC).", "Together these used 131 vCPU-hours."]}}